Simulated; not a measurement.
{"property": "core-level binding energies and their shifts (XPS)", "surface": "Ru(0001), with a quarter layer of O in hcp hollows (2×2)", "species": "SiMe3(NMe2) ((dimethylamino)trimethylsilane), adsorbed whole. 1 of its H is bonded to 1 Ru of the surface.", "structure_from": "r²SCAN+rVV10 in our DFT code relaxed it, after a search with a learned potential. It's the lowest structure found in which the adsorbate stays whole, and its reactions, which may lead lower, weren't searched for. In that functional it lies at -1.21 eV from the clean slab and the free adsorbate.", "series": ["Core levels after adsorption of trimethylsilyl compounds, Me3SiX, on Ru(0001), with a quarter layer of O in hcp hollows (2×2), changing the group X", "Core levels after adsorption of SiMe3(NMe2) on metals with adsorbed O, changing the metal, with its usual cover of O", "Core levels after adsorption of SiMe3(NMe2) on the metals, nitrides and oxides that meet in selective deposition, changing the surface", "Core levels after adsorption of SiMe3(NMe2) on Ru(0001), changing how the surface is ended"], "slab": "The slab was cut from the bulk crystal, with 4 atomic layers. The lowest 2 are held at the bulk's places. Here its cell has 64 Ru, 4 O, Si, 5 C, 15 H and N in all, on 1.01 nm², which makes 0.99 of the added species per nm².", "definition": "A binding energy is the energy that takes one electron out of that atom's core shell, with the other electrons relaxed and the nuclei held, as in the main line of an X-ray photoelectron spectrum (XPS). It counts from the Fermi level. For a shift from a gas, the clean face's work function is added. A shift is this line less the other, so that a positive one is a higher binding energy. Its initial-state part is the change in the depth of the shell's Kohn–Sham level without a hole, and its final-state part is the rest, which is negative where the hole is better screened. Satellites, multiplets and vibrations are left out.", "method": "Plane-wave PAW DFT in VASP 6.6.1, in r²SCAN, RPBE and PBEsol, all on that one structure, with a cutoff of 450 eV, real-space projectors, Gaussian smearing of 0.15 eV, a shifted 3×3 mesh, and the Coulomb kernel cut off across the vacuum. The PAW files are Ru, O, Si_GW, C, H and N_GW. Each energy is the difference of two self-consistent total energies, with and without the hole (ΔSCF). The hole is spherical and has no spin, and the rest of the core is frozen. The runs have no spin. The electron goes to the Fermi level. Our own classical correction, for a charge and its mirror image with the calculated dipole, takes out the repulsion of the hole's periodic images. Charges are Bader's, from critic2, and count the hole's own. They're only a rough guide to a shift, since a hole makes its atom's basin swell, and the border between two atoms of one element moves easily. So a species' gain of Bader electrons overstates what the hole draws from the slab, most of all where its atom is bonded to the surface. A bond here is a distance within about 0.4 Å of the sum of two covalent radii.", "scale": "The calculation gives only differences, so each functional is made to match one measured line of each element, which no shift depends on: Si 2p3/2 at 107.1 eV in SiH4 gas (our estimate from the 107.3 eV that Ozaki et al., 2016 give for Si 2p, which we take for the doublet's centre); N 1s at 405.52 eV in NH3 gas (as given by Jana and Herbert, 2023); C 1s at 290.84 eV in CH4 gas (as given by Wang and Chong, 2025); Ru 3d5/2 at 280 eV from the Fermi level in ruthenium (as given by the X-Ray Data Booklet).", "known_errors": "Our lab check was on faces of metals, clean and with atoms or small molecules. r²SCAN missed 19 measured shifts of the substrate's own top atoms by 0.07 eV on average, or 20% of their mean size (RPBE by 0.06 eV and PBEsol by 0.06 eV), and by 0.1 at most, and had the right sign in 15 of the 15 of 0.2 eV or more. It missed 34 binding energies by 0.20 eV on average, or 0.05% (RPBE by 0.26 eV and PBEsol by 0.27 eV), and by 0.7 at most. In a change of those from one species or surface to another it missed by 0.29 eV, or 23% of the changes' mean size. That met our own marks. It had no case like this one, with such a species on this sort of substrate, so these values' errors may be larger. On the molecules by which we chose the PAW files, r²SCAN's shifts differed on average from those of all-electron PySCF, whose whole core relaxes, by 0.18 eV for Si (7%; 6 molecules; 0.11 eV in the final-state part alone), 0.04 eV for N (1%; 8 molecules; 0.02 eV in the final-state part alone), 0.05 eV for C (1%; 10 molecules; 0.03 eV in the final-state part alone) and 0.34 eV for Ru (5%; 3 molecules; 0.07 eV in the final-state part alone). In tests on Al, Cu or Ru, a line moved by 0.02 eV on average and 0.07 at most with the holes twice as far apart, at the same coverage (6 holes, in PBEsol); by 0.01 eV on average and 0.02 at most with a finer k-mesh (6 holes, in PBEsol); by 0.04 eV on average and 0.14 at most with a cutoff of 600 eV and exact projectors (6 holes, in r²SCAN). At the top of a tall species the holes' distance moved one by 0.11 eV. No thicker slab of a metal was tested. No shift of a surface species from a free molecule was checked against measurements, and such a one also has the error of the face's vacuum level. The lines are for this coverage, and include the field of the species in the other cells. In three PBEsol tests outside metals, a quarter of the coverage moved a line by 0.14 to 0.37 eV, or 14 to 27% of the species' change to the vacuum level. A line also depends on its structure: bonds 0.02 Å shorter moved one molecule's Hf 4f by 0.22 eV.", "substrate": {"about": "Its own lines are of a hole in a supercell of 96 atoms of the bulk crystal, at the slab's calculated lattice. The scales' crystals have lattices of their own, so even a pure metal's line can differ a little from the one that sets its scale.", "binding_energy_eV": {"Ru 3d5/2": {"r²SCAN": 279.99, "RPBE": 280.0, "PBEsol": 279.99}}, "clean_face's_work_function_eV": {"r²SCAN": 5.21, "RPBE": 5.02, "PBEsol": 5.3}, "work_function_with_the_species_in_r²SCAN_eV": 4.01}, "lines": [{"line": "Si 2p3/2", "atom": "Si1", "which_is": "Si in SiMe3(NMe2), bonded to N and 3 C", "atoms_like_it_with_itself": 1, "bond_lengths_ang": {"N": [1.79], "C": [1.86, 1.87, 1.87]}, "height_over_the_clean_face's_outermost_heavy_atom_ang": 2.6, "doubt": "With a hole in every cell the work function is under 2 eV, so the species probably draws too many electrons. In one such test, putting the holes twice as far apart cut those by 30%, and the line by 0.11 eV.", "binding_energy_eV": {"r²SCAN": 100.66, "RPBE": 100.68, "PBEsol": 100.6}, "shifts": [{"from": "free SiMe3(NMe2)'s Si bonded to N and 3 C", "eV": {"r²SCAN": 0.01, "RPBE": -0.09, "PBEsol": 0.04}, "initial-state_part_in_r²SCAN_eV": 1.71, "final-state_part_in_r²SCAN_eV": -1.7}], "in_r²SCAN": {"bader_charge_without_and_with_the_hole_e": [2.84, 2.08], "species'_gain_of_bader_electrons_with_the_hole": 0.37, "correction_for_the_hole's_images_already_included_eV": -0.18}}, {"line": "N 1s", "atom": "N2", "which_is": "N in SiMe3(NMe2), bonded to 2 C and Si", "atoms_like_it_with_itself": 1, "bond_lengths_ang": {"C": [1.46, 1.47], "Si": [1.79]}, "height_over_the_clean_face's_outermost_heavy_atom_ang": 1.7, "binding_energy_eV": {"r²SCAN": 398.36, "RPBE": 398.41, "PBEsol": 398.47}, "shifts": [{"from": "free SiMe3(NMe2)'s N bonded to 2 C and Si", "eV": {"r²SCAN": -0.16, "RPBE": -0.26, "PBEsol": -0.11}, "initial-state_part_in_r²SCAN_eV": 2.2, "final-state_part_in_r²SCAN_eV": -2.36}], "in_r²SCAN": {"bader_charge_without_and_with_the_hole_e": [-1.45, -1.3], "species'_gain_of_bader_electrons_with_the_hole": 0.35, "correction_for_the_hole's_images_already_included_eV": -0.1}}, {"line": "C 1s", "atom": "C3", "which_is": "C in SiMe3(NMe2), bonded to 3 H and Si", "atoms_like_it_with_itself": 2, "bond_lengths_ang": {"H": [1.09, 1.09, 1.09], "Si": [1.86]}, "height_over_the_clean_face's_outermost_heavy_atom_ang": 2.9, "doubt": "With a hole in every cell the work function is under 2 eV, so the species probably draws too many electrons. In one such test, putting the holes twice as far apart cut those by 30%, and the line by 0.11 eV.", "binding_energy_eV": {"r²SCAN": 284.31, "RPBE": 284.42, "PBEsol": 284.31}, "shifts": [{"from": "free SiMe3(NMe2)'s C bonded to 3 H and Si", "eV": {"r²SCAN": -0.14, "RPBE": -0.2, "PBEsol": -0.11}, "initial-state_part_in_r²SCAN_eV": 1.31, "final-state_part_in_r²SCAN_eV": -1.45}], "in_r²SCAN": {"bader_charge_without_and_with_the_hole_e": [-0.72, -1.39], "species'_gain_of_bader_electrons_with_the_hole": 0.32, "range_of_the_like_atoms'_initial-state_shifts_from_this_one_eV": [0.0, 0.12], "correction_for_the_hole's_images_already_included_eV": -0.24}}, {"line": "C 1s", "atom": "C4", "which_is": "C in SiMe3(NMe2), bonded to 3 H and Si", "atoms_like_it_with_itself": 1, "bond_lengths_ang": {"H": [1.09, 1.09, 1.12], "Si": [1.87]}, "height_over_the_clean_face's_outermost_heavy_atom_ang": 1.5, "binding_energy_eV": {"r²SCAN": 283.78, "RPBE": 283.81, "PBEsol": 283.77}, "shifts": [{"from": "free SiMe3(NMe2)'s C bonded to 3 H and Si", "eV": {"r²SCAN": -0.71, "RPBE": -0.85, "PBEsol": -0.69}, "initial-state_part_in_r²SCAN_eV": 1.79, "final-state_part_in_r²SCAN_eV": -2.5}], "in_r²SCAN": {"bader_charge_without_and_with_the_hole_e": [-0.8, -1.45], "species'_gain_of_bader_electrons_with_the_hole": 0.39, "correction_for_the_hole's_images_already_included_eV": -0.06}}, {"line": "C 1s", "atom": "C5", "which_is": "C in SiMe3(NMe2), bonded to 3 H and N", "atoms_like_it_with_itself": 2, "bond_lengths_ang": {"H": [1.09, 1.09, 1.1], "N": [1.47]}, "height_over_the_clean_face's_outermost_heavy_atom_ang": 2.0, "binding_energy_eV": {"r²SCAN": 285.22, "RPBE": 285.23, "PBEsol": 285.13}, "shifts": [{"from": "free SiMe3(NMe2)'s C bonded to 3 H and N", "eV": {"r²SCAN": -0.73, "RPBE": -0.84, "PBEsol": -0.71}, "initial-state_part_in_r²SCAN_eV": 1.34, "final-state_part_in_r²SCAN_eV": -2.07}], "in_r²SCAN": {"bader_charge_without_and_with_the_hole_e": [0.29, -0.8], "species'_gain_of_bader_electrons_with_the_hole": 0.34, "range_of_the_like_atoms'_initial-state_shifts_from_this_one_eV": [0.0, 0.15], "correction_for_the_hole's_images_already_included_eV": -0.1}}, {"line": "Ru 3d5/2", "atom": "Ru6", "which_is": "surface Ru bonded to H and 9 Ru", "atoms_like_it_with_itself": 1, "bond_lengths_ang": {"H": [2.05], "Ru": "2.57 to 2.73"}, "height_over_the_clean_face's_outermost_heavy_atom_ang": -1.2, "binding_energy_eV": {"r²SCAN": 279.55, "RPBE": 279.58, "PBEsol": 279.61}, "shifts": [{"from": "the substrate's own line", "eV": {"r²SCAN": -0.44, "RPBE": -0.42, "PBEsol": -0.38}, "initial-state_part_in_r²SCAN_eV": -0.4, "final-state_part_in_r²SCAN_eV": -0.04}], "in_r²SCAN": {"bader_charge_without_and_with_the_hole_e": [0.03, -0.25], "correction_for_the_hole's_images_already_included_eV": 0.0}}], "agreement_of_the_functionals": {"shifts_whose_sign_they_agree_on": 5, "shifts_whose_sign_they_disagree_on": 0, "other_shifts_within_0.1_eV_of_zero_in_one_or_more": 1, "their_mean_span": "0.12 eV, or 32% of the shifts' mean size"}, "clean_face's_top_atoms'_binding_energies_in_r²SCAN_eV": ["Ru bonded to O and 9 Ru, 1.1 Å deep: 280.10", "Ru bonded to 9 Ru, 1.2 Å deep: 279.49", "Ru bonded to 12 Ru, 3.2 Å deep: 280.20"], "structure": {"about": "In Å, with z along the outward normal. The atoms with lines are numbered, and the rest of the species and the slab's nearest atoms follow.", "cell_ang": [[10.788, 0.0, 0.0], [-5.394, 9.343, 0.0], [0.0, 0.0, 23.0]], "atoms": ["Si1 0.00 0.00 0.00", "N2 0.05 -1.57 -0.85", "C3 -1.74 0.57 0.35", "C4 0.96 1.21 -1.05", "C5 1.30 -2.29 -0.57", "Ru6 1.00 1.26 -3.78", "C 0.89 -0.16 1.64", "H 1.95 -0.36 1.53", "H 0.78 0.78 2.20", "H 0.46 -0.95 2.26", "H 1.21 2.15 -0.55", "H 0.27 1.51 -1.89", "H 1.89 0.76 -1.40", "H -2.34 0.68 -0.55", "H -1.68 1.54 0.85", "H -2.24 -0.12 1.03", "C -1.09 -2.46 -0.62", "H 2.16 -1.65 -0.79", "H 1.37 -3.19 -1.18", "H 1.35 -2.61 0.48", "H -2.03 -1.94 -0.82", "H -1.11 -2.85 0.41", "H -1.02 -3.33 -1.29", "O 6.40 4.35 -2.58", "O -1.75 -0.27 -2.62", "O 3.70 -0.30 -2.57", "Ru 1.00 -0.33 -5.80", "Ru 2.38 2.04 -5.81", "Ru -0.37 2.05 -5.82", "Ru 1.02 -3.35 -3.75", "Ru 3.70 5.92 -3.80", "Ru 2.44 3.55 -3.72", "Ru -0.43 3.56 -3.73", "Ru 3.71 1.34 -3.73", "Ru -0.24 -1.15 -3.62", "Ru -1.72 1.35 -3.75", "Ru 2.30 -1.14 -3.75", "O 1.01 4.36 -2.58", "Ru 2.26 8.22 -3.74", "Ru 4.97 3.54 -3.72", "Ru 3.70 -3.42 -3.83"]}, "run_times": ["the ground state of a slab in VASP, in PBEsol and then RPBE and then r²SCAN (90 atoms): 1,423 s on 16 vCPUs (AMD EPYC).", "a core hole of a slab in VASP, in PBEsol and then RPBE and then r²SCAN, 6 runs (90 atoms): 1,572 to 2,160 s each on 16 vCPUs (AMD EPYC, Intel Xeon)."]}